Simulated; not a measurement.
{"formula": "CeFeCl6", "space_group": "C2/m", "property": "electric field gradients and quadrupole couplings", "method": {"name": "r²SCAN+U+rVV10 (U = 2.5 eV on Fe)", "program": "dft", "known_error": "In our tests on 74 crystals, none a known magnet or with a U, 83 quadrupole couplings lay typically 10% from the measured ones, but small ones can be far off, and in four salts with nearly degenerate d orbitals Fe's Mössbauer splittings were mostly 1.6 to 3 times too large."}, "notes": ["The gradients are for atoms at rest. Vzz is the tensor's principal value of largest size. A coupling is the size of eQVzz/h, for the isotope's tabulated quadrupole moment Q (Stone, IAEA, INDC(NDS)-0833, 2021). A site's number counts its element's sites in the structure's order.", "Spin–orbit coupling is left out, which can move the gradients at and beside Ce. In our tests it moved some heavy elements' by next to nothing, and Bi's in Bi₂Se₃ by over half.", "The gradients are those of the magnetic state, whose order, uneven filling of the orbitals or slight distortion can give a site a gradient or an asymmetry that the structure's symmetry forbids. Where it makes a site's atoms differ, the largest is given. An NQR line leaves out the hyperfine field of that order, which would split it.", "The remaining notes are on the crystal's structure and ground state.", "In our tests on five chlorides and bromides, the gap in r²SCAN with a U was up to 1.5 eV too narrow.", "r²SCAN+U+rVV10 can choose the wrong magnetic order, or give one to a crystal that really has none."], "caution": "The crystal's structure or ground state is in some doubt; see the notes after the results.", "values": {"sites": {"Ce": {"Vzz_1e21_V_per_m2": null}, "Fe": {"Vzz_1e21_V_per_m2": 20.0, "asymmetry": 0.13}, "Cl1": {"Vzz_1e21_V_per_m2": 10.4, "asymmetry": 0.02, "Vzz_axis": "along its bonds to Ce and Fe", "isotope": "35Cl", "quadrupole_coupling_size_MHz": 20.5, "highest_NQR_line_MHz": 10.3}, "Cl2": {"Vzz_1e21_V_per_m2": -5.77, "asymmetry": 0.59, "Vzz_axis": "at 90° to its shortest bond (to Fe)", "isotope": "35Cl", "quadrupole_coupling_size_MHz": 11.4, "highest_NQR_line_MHz": 6.02}}}, "structure": {"cell": {"a": 6.3, "b": 10.965, "c": 6.291, "beta": 107.92}, "sites": [["Ce", "2a", 0, 0, 0], ["Fe", "2d", 0, 0.5, 0.5], ["Cl", "4i", 0.255, 0, 0.7381], ["Cl", "8j", 0.233, 0.3391, 0.7393]], "relaxed_in": "r²SCAN+U+rVV10 (U = 2.5 eV on Fe)", "starting_structure": "a calculated one from the Alexandria database"}, "ground_state": {"method": "r²SCAN+U+rVV10", "program": "dft", "energy_above_hull_meV_per_atom": 75, "magnetic_order": "antiferromagnetic"}, "notes_on_the_results": {"notes": ["In 10²¹ V/m², Vzz comes out as −6.45 (asymmetry 0.10) at Ce. That isn't given as a value, since the f shell may be partly filled, and this calculation can't be relied on for which of its orbitals are filled.", "By Löwdin's projections, Cl1's p orbital along the axis of Vzz holds 1.71 electrons, and the two across it 1.87 each on average; Cl2's p orbital along the axis of Vzz holds 1.86 electrons, and the two across it 1.77 each on average. These counts move charge from anions to cations, so they compare only between sites with like neighbours, and to about 0.03 electron. In our tests an imbalance of under 0.2 electron followed the gradient poorly.", "The remaining notes are on the crystal's structure and ground state.", "The electrons with a U may settle in several states, and this is the lowest that a search found in this cell."]}, "run_times": {"this_property": ["r²SCAN+U+rVV10 single point with electric field gradients (16 atoms, 96 k-points, spin-polarised): 44 s on 16 vCPUs (Intel Xeon).", "r²SCAN+U+rVV10 single point (16 atoms, 96 k-points, spin-polarised): 63 s on 16 vCPUs (Intel Xeon).", "Together these used 29 vCPU-minutes."]}}